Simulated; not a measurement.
{"film": "amorphous In–Ga–Zn oxide (In:Ga:Zn = 2:1:3)", "defect": "an oxygen vacancy", "method": "Plane-wave PAW DFT in VASP 6.6.1, with the potentials In_d, Ga_d_GW, Zn, O and H, at 450 eV, in a periodic amorphous cell of about 72 metal atoms, made self-consistent at the one k-point (¼, ¼, ¼). Each run begins with a rough one in PBEsol, which in a charged cell gives a BRMIX warning, as it starts from neutral atoms. Every run is a single point at a structure that r²SCAN relaxed in our DFT code, in a cell that a learned potential had quenched. A defect's structure is a minimum from a search about one site. It needn't be the lowest there, nor its charge the stable one. The cell has one defect for about 100 O, and a uniform background cancels any charge. Its O are matched to the perfect film's by the least movement, which also names any vacant site, and a distance from the defect is from the nearest of that site and its H. r²SCAN and LAK are meta-GGAs, and HSE06 is a screened hybrid. A quadrupole coupling, as NMR sees it, is C_Q = eQV_zz/h, where V_zz is the largest principal value in size of the electric field gradient at the nucleus, with the atoms at rest and no spin. η is that tensor's asymmetry, from 0 to 1, and near 1 the sign of C_Q means little. Q is 2.85783 for ²H, −25.58 for ¹⁷O, 772 for ¹¹⁵In, 107 for ⁷¹Ga and 122 for ⁶⁷Zn, in mb (Pyykkö, Mol. Phys. 116, 1328, 2018), the last good to 8%. The cores are frozen, so their polarisation is left out. The atoms described are any H, any hydroxyl's O, the nearest metal to any H on metal and, where electrons are trapped, the nearby metal or pair of metals whose spheres gain most s electrons in r²SCAN. Beside an H, those must also match the metals that hold the electrons in our DFT code. If that leaves no O or no metal, the most changed one is added, which is that within 4 Å whose 1s level the defect moves most, up or down. In, Ga and Zn count as bonded to O within 2.65, 2.35 and 2.5 Å, and to H within 2.45, 2.2 and 2.25, and H to O within 1.3.", "film's_making": "The film is modelled by 7 cubic, periodic and stoichiometric cells of 162 atoms, with no surface and no hydrogen of their own. A learned potential cooled each from a melt, at 10 K/ps from 1,900 to 700 K, at no pressure. 3 more of this film's cells were dropped for beginning to crystallise. r²SCAN relaxed the cells to zero pressure, though a cube keeps a shear stress of about 1 GPa, and aged them: it put a vacancy (neutral, and +2) or a proton at each O, or a hydride beside each metal atom, relaxed, undid that and relaxed again, and kept any form that was over 0.04 eV lower with no O–O or metal–metal bond. A wider search can still find lower ones. A sputtered or ALD film isn't made so, and its structure may differ.", "known_errors": "Against PySCF's r²SCAN with all electrons in 11 small molecules, the gradients at In, Ga and Zn were on average 10 to 12% too small with the usual potentials, and 2 to 4% with semicore ones, which free the next s and p shells. With either they were about 4% too small at O, and 3% too large at H. In four cells of amorphous InGaZnO₄, semicore potentials raised In's by 10%, Ga's by 9% and Zn's by 4%. No value here is corrected for that. In five defects' cells with the usual potentials, a cutoff of 600 eV or four k-points moved an element's in r²SCAN by under 1% on average. No larger cell was tried, and no second code has repeated a film.", "lab_check": "Against seven measured couplings of Zn, Ga and O in crystalline oxides and hydroxides, r²SCAN's median miss was 20%, which misses our bar of 15%, LAK's 20% and HSE06's 18%. r²SCAN's were 20 to 26% too small at three Ga, 43% at the one Zn, and up to 17% too large at three O. With semicore potentials, which we tried afterwards, its median miss was 18%. We found none at In or H, or in a film.", "series": "Quadrupole couplings: oxygen vacancies in amorphous In–Ga–Zn oxide (In:Ga:Zn = 2:1:3)", "cell": {"name": "cell 1, site 152", "atoms_with_no_defect": "In24 Ga12 Zn36 O90", "side_Å": 12.56, "film's_density_g/cm³": 6.06}, "charge": "+2", "metals_about_the_vacant_site_in_the_perfect_film": "In2GaZn", "atoms_within_4_Å_of_the_defect_or_described_below,_by_their_numbers_in_this_cell,_xyz_in_Å": "the vacant site: 0.00 0.00 0.00; O 102: -2.07 -0.95 0.70; In 5: -0.78 -2.31 -0.23; In 23: -2.06 1.14 0.77; O 140: 0.36 -1.90 1.68; Zn 61: 1.13 -0.32 2.31; Ga 32: 1.72 0.84 -1.99; O 92: 1.43 2.21 -0.91; O 95: 0.32 -2.05 -1.93; Zn 52: 1.31 2.43 1.00; O 111: -0.70 2.77 0.83; O 141: -2.34 1.02 -1.59; O 127: 2.64 -0.59 -1.33; O 104: 2.51 0.77 1.61; O 152: 0.53 0.43 -3.30; Zn 45: -1.39 0.03 -3.07; Zn 63: 3.42 -0.51 0.39; O 129: -1.69 1.32 2.89; Zn 44: 2.26 -2.33 -2.07", "about_this_form": ["The perfect film here is a lower form of the cell, to which the search for this defect led."], "nuclei": [{"nucleus": "¹⁷O of atom 140", "is": "the most changed O within 4 Å", "neighbours_(and_how_many_O_each_metal_has)": "Zn at 1.87 Å (3 O), In at 2.17 Å (6 O), In at 2.20 Å (5 O), In at 2.25 Å (5 O)", "from_the_defect_Å": 2.56, "in_the_perfect_film": "Zn at 1.92 Å (4 O), In at 2.10 Å (6 O), In at 2.15 Å (6 O), In at 2.25 Å (6 O)", "moved_from_there_Å": 0.15, "in_the_perfect_film_in_r²SCAN": {"C_Q_MHz": 2.61, "η": 0.24}, "C_Q_MHz": {"r²SCAN": 1.91, "LAK": -1.8, "HSE06": 1.97}, "η": {"r²SCAN": 0.99, "LAK": 0.99, "HSE06": 0.92}}, {"nucleus": "⁶⁷Zn of atom 61", "is": "the most changed metal within 4 Å", "neighbours": "O at 1.87, 1.89 and 1.90 Å; nearest metal Zn at 3.00 Å", "from_the_defect_Å": 2.59, "in_the_perfect_film": "O at 1.92, 1.94, 2.04 and 2.12 Å; nearest metal Zn at 2.88 Å", "moved_from_there_Å": 0.47, "in_the_perfect_film_in_r²SCAN": {"C_Q_MHz": 30.1, "η": 0.72}, "C_Q_MHz": {"r²SCAN": 55.6, "LAK": 56.7, "HSE06": 56.2}, "η": {"r²SCAN": 0.24, "LAK": 0.23, "HSE06": 0.27}}], "other_atoms_within_4_Å": {"columns": "the atom (and its neighbours), its distance from the defect in Å, C_Q in MHz in the perfect film in r²SCAN, the same here in r²SCAN, LAK and HSE06, and η here in r²SCAN", "rows": ["O 102 (In3, was In4) 2.39 -2.09 4.93 4.61 5.20 0.54", "In 5 (5 O, was 6 O) 2.45 192 -186 -183 -197 0.46", "In 23 (5 O, was 6 O) 2.48 148 -226 -224 -240 0.66", "Ga 32 (4 O) 2.76 -12.8 29.8 29.8 30.9 0.42", "O 92 (GaZn2) 2.78 3.72 4.71 4.48 4.83 0.45", "O 95 (InGaZn) 2.83 4.82 4.82 4.63 4.97 0.48", "Zn 52 (5 O) 2.94 19.5 12.6 12.7 12.7 0.66", "O 111 (In2Zn2) 2.98 -2.42 -3.06 -2.90 -3.22 0.88", "O 141 (InGaZn2) 3.01 -1.97 -1.39 -1.32 -1.54 0.91", "O 127 (GaZn2, was GaZn3) 3.01 2.35 3.89 3.57 4.07 0.55", "O 104 (Zn4) 3.08 2.43 2.38 2.29 2.44 0.58", "O 152 (InGaZn) 3.37 4.29 4.51 4.17 4.75 0.42", "Zn 45 (4 O) 3.38 20.6 21.2 21.6 21.7 0.65", "Zn 63 (4 O) 3.47 -8.8 -8.8 -8.9 -9.3 0.52", "O 129 (InGaZn) 3.60 4.32 4.29 4.06 4.47 0.85", "Zn 44 (4 O) 3.85 27.3 25.7 26.1 25.9 0.37"]}, "run_times": ["r²SCAN ground state, with core levels and field gradients, in VASP, 2 runs (161 to 162 atoms): 644 to 710 s each on 16 vCPUs (AMD EPYC, Intel Xeon).", "LAK ground state, with core levels and field gradients, in VASP (161 atoms): 580 s on 16 vCPUs (Intel Xeon).", "HSE06 ground state, with core levels and field gradients, in VASP (161 atoms): 3,121 s on 16 vCPUs (Intel Xeon)."]}